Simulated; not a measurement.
{"formula": "V5MoRu4", "space_group": "P4/mmm", "property": "magnetic ground state among collinear orders", "method": {"name": "r²SCAN", "program": "dft", "known_error": "On metals of V to Ni other than oxides and halides in our tests, it told rightly whether a magnet has a net moment or is an antiferromagnet in 82 of 96, made strong magnets' net moments 14% too large on average, and gave moments to 13 of 22 that have no magnetic order. Its competing phases and elements may have used any of our builds. Put on one zero, their energies agreed within 0.13 meV per atom in nine of ten, but about one magnetic run in fifty ended in another state."}, "notes": ["The moments are spins alone, and a site's is that within a sphere whose radius is about 0.4 of its atom's shortest bond.", "A label such as V1 counts that element's sites, in the structure's order.", "The polarisation is averaged over about 0.1 eV.", "Moments that are too large can reverse the polarisation's sign, as they do in iron.", "In our tests r²SCAN made most magnetic metals' net moments too large, a few by over half. A weak moment can be several times too large, and even a large one may not be real."], "caution": "Some of these results are doubtful; see the notes after them.", "structure": {"cell": {"a": 3.005, "c": 15.045}, "sites": [["V", "1a", 0, 0, 0], ["V", "2g", 0, 0, 0.1992], ["V", "2g", 0, 0, 0.4004], ["Mo", "1d", 0.5, 0.5, 0.5], ["Ru", "2h", 0.5, 0.5, 0.0986], ["Ru", "2h", 0.5, 0.5, 0.298]], "relaxed_in": "r²SCAN", "starting_structure": "a calculated one from the Alexandria database"}, "values": {"magnetic_order": "ferromagnetic", "kind_of_order_is_decided_in_this_method": true, "net_moment_μB_per_formula_unit": 2.36, "magnetisation_T": 0.2, "site_moments_μB": {"V1": 0.83, "V2": 0.84, "V3": 0.23, "Mo": -0.17, "Ru1": -0.17, "Ru2": -0.18}, "spin_polarisation_at_fermi_level_percent": 66, "list_of_orders": [{"order": "parallel spins", "energy_meV_per_magnetic_atom": 0}, {"order": "spins opposed in none of the V1–V2 pairs at 3.00 Å, none of the V1–V1 pairs at 3.00 Å, none at 4.25 Å and all of the V2–V2 pairs at 9.05 Å", "energy_meV_per_magnetic_atom": 8.0}, {"order": "spins opposed in none of the V1–V2 pairs at 3.00 Å, half of the V1–V1 pairs at 3.00 Å, all at 4.25 Å and all of the V2–V2 pairs at 9.05 Å (0.6 μB on V)", "energy_meV_per_magnetic_atom": 30}, {"order": "spins opposed in all of the V1–V2 pairs at 3.00 Å, half of the V1–V1 pairs at 3.00 Å, all at 4.25 Å and all of the V2–V2 pairs at 9.05 Å (0.4 μB on V)", "energy_meV_per_magnetic_atom": 38}]}, "ground_state": {"method": "r²SCAN", "program": "dft", "energy_above_hull_meV_per_atom": 22}, "notes_on_the_results": {"notes": ["By their coarse meshes of k-points, the list's energies can be several meV off.", "This is the lowest state found from 27 collinear starts. The list's distances and energies, per magnetic atom, are from rougher runs with fewer k-points, on the structure relaxed from parallel spins. With the two compared states relaxed and with the full k-points, the best other state lies 7.3 meV per magnetic atom higher. The list leaves out further states, from +30 up. The atoms that count as magnetic here are 3/5 of the V."]}}